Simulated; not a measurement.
{"formula": "ScZrFeCo", "space_group": "F-43m", "property": "magnetic ground state among collinear orders", "method": {"name": "r²SCAN", "program": "dft", "known_error": "On metals of V to Ni other than oxides and halides in our tests, it told rightly whether a magnet has a net moment or is an antiferromagnet in 82 of 96, made strong magnets' net moments 14% too large on average, and gave moments to 13 of 22 that have no magnetic order. Its competing phases and elements may have used any of our builds. Put on one zero, their energies agreed within 0.13 meV per atom in nine of ten, but about one magnetic run in fifty ended in another state."}, "notes": ["The moments are spins alone, and a site's is that within a sphere whose radius is about 0.4 of its atom's shortest bond.", "r²SCAN puts the magnetic metals Cr, Fe and Co too low in energy beside many of their compounds, so one that has been made can seem unstable, most of all where that element is among its competing phases.", "Plain r²SCAN's moments in the antiferromagnetic metals that we tested were about right where the measured ones are large, but 1 to 2 μB too high where those are about 2 μB or less. Plain r²SCAN also gives moments, small or large, to many metals that have no magnetic order."], "caution": "Some of these results are doubtful; see the notes after them.", "values": {"magnetic_order": "antiferromagnetic", "kind_of_order_is_decided_in_this_method": true, "net_moment_μB_per_formula_unit": 0.0, "site_moments_μB": {"Fe": [1.44, -1.44], "Co": [1.27, -1.27]}, "list_of_orders": [{"order": "the ground state's order (spins opposed in 1/3 of the Co–Fe pairs at 3.15 Å)", "energy_meV_per_magnetic_atom": -45}, {"order": "parallel spins (0.9 μB on Fe)", "energy_meV_per_magnetic_atom": 0}, {"order": "spins opposed in half of the Co–Fe pairs at 3.15 Å (0.9 μB on Fe and 1.0 μB on Co)", "energy_meV_per_magnetic_atom": 63}, {"order": "spins opposed in half of the Co–Fe pairs at 3.15 Å (0.5 μB on Fe and 1.0 μB on Co)", "energy_meV_per_magnetic_atom": 80}]}, "structure": {"cell": {"a": 6.327}, "sites": [["Sc", "4a", 0, 0, 0], ["Zr", "4b", 0.5, 0.5, 0.5], ["Fe", "4c", 0.25, 0.25, 0.25], ["Co", "4d", 0.75, 0.75, 0.75]], "relaxed_in": "r²SCAN", "starting_structure": "a calculated one from the Alexandria database"}, "ground_state": {"method": "r²SCAN", "program": "dft", "energy_above_hull_meV_per_atom": 99}, "notes_on_the_results": {"notes": ["By their coarse meshes of k-points, the list's energies can be several meV off.", "Spins are opposed in 1/3 of the Co–Fe pairs at 3.16 Å and in 2/3 of the Co–Co pairs at 4.47 Å. The spins form alternating (100) layers, 3.2 Å apart.", "This is the lowest state found from 16 collinear starts. The list's distances and energies, per Fe or Co atom, are from rougher runs with fewer k-points, on the structure relaxed from parallel spins. With the two compared states relaxed and with the full k-points, this state lies 54 meV per Fe or Co atom below parallel spins. The list leaves out the state without moments, which lies at +88.", "In its magnetic order, a distortion strains the crystal by up to 1.3%, which is averaged out in the structure that is given."]}}